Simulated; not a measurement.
{"formula": "CuTe", "space_group": "Pmmn", "property": "relaxed structure and ground state", "method": {"name": "BLYP", "program": "dft", "in_general": "The crystal is relaxed with density functional theory in a plane-wave PAW code, using BLYP, a GGA functional, with spin. DFT starts from a learned potential's guess (PET-MAD or PET-OMat) where that lies near the starting structure, and from the starting structure too where the guess goes far. A few collinear magnetic orders are tried wherever a moment survives, and the relaxation keeps the starting symmetry unless such an order lowers it. All this is at 0 K, for perfectly ordered crystals, without zero-point energy, spin–orbit coupling, a Hubbard U or long-range dispersion forces."}, "caution": "Some of these results are doubtful; see the notes after them.", "structure": {"origin_choice": 2, "cell": {"a": 3.897, "b": 3.924, "c": 13.626}, "sites": [["Cu", "2a", 0.25, 0.25, 0.0006], ["Te", "2b", 0.25, 0.75, 0.1331]], "relaxed_in": "BLYP", "starting_structure": "a measured one from the Crystallography Open Database", "before_relaxation": {"space_group": "Pmmn", "origin_choice": 2, "cell": {"a": 3.155, "b": 4.092, "c": 6.956}, "sites": [["Cu", "2a", 0.25, 0.25, 0.0473], ["Te", "2b", 0.25, 0.75, 0.2787]]}}, "values": {"volume_Å3_per_atom": 52.09, "density_g_per_cm3": 3.05, "formation_energy_eV_per_atom": -0.072, "band_gap_eV": 0.0, "magnetic_order": "none"}, "measured": ["The calculation began from the structure of COD 1526237 (Pertlik, Mineralogy and Petrology 71, 149, 2001)."], "notes_on_the_results": {"notes": ["Relaxed CuTe: space group Pmmn, which is within 0.1 Å of space group P4/nmm, 4 atoms in the primitive cell, 52.09 Å³ per atom, 3.05 g/cm³", "Neighbours: Cu has 4 Te at 2.67 Å and 4 Cu at 2.77 Å [CuTe₄ tetrahedron, angles 94 to 118°]. Te has 4 Cu at 2.67 Å.", "The strongest bonds, judged by their lengths, form layers.", "DFT ends in this structure from a learned potential's guess, which lay near the starting structure.", "Formation energy: −0.072 eV per atom, from fcc Cu (space group Fm-3m) and trigonal Te (space group P3_121).", "Magnetism: no moments. No lower state came from starting with parallel spins.", "Band gap (BLYP): none, so it is a metal. The density of states at the Fermi level, averaged over about 0.1 eV, is 0.52 per eV per atom."], "on_the_method": {"caveats": ["Its layers, chains or molecules are all but unbound in this functional, so its volume probably depends on where the relaxation stopped."]}}, "run_times": {"this_calculation": ["BLYP single point, 4 runs (4 atoms): from 4 s (108 k-points, spin-polarised) to 12 s (168 k-points, spin-polarised, cell with vacuum, light settings) on 4 vCPUs, summing to 25 s.", "BLYP relaxation, unconverged (4 atoms, 392 k-points, 30 steps): 59 s on 4 vCPUs (AMD EPYC).", "BLYP relaxation (4 atoms, 224 k-points, cell with vacuum, 7 steps): 11 s on 4 vCPUs (AMD EPYC).", "BLYP relaxation (4 atoms, 1,144 k-points, cell with vacuum, 20 steps): 36 s on 16 vCPUs (AMD EPYC).", "BLYP single point with band energies (4 atoms, 196 k-points, bands at 206 k-points, cell with vacuum): 10 s on 4 vCPUs (AMD EPYC).", "Together these used 17 vCPU-minutes."]}}